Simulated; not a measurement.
{"formula": "La2NiBeI", "space_group": "P-6m2", "property": "Bader charges", "method": {"name": "r²SCAN+rVV10, with Bader's analysis of the density", "program": "our DFT code", "known_error": "In our tests on over 100 crystals, our DFT code's and VASP's mean charges of an element differed by 0.01 e in the median, and by about 0.3 e at most, in perchlorates, where our DFT code's match a calculation with all the electrons."}, "notes": ["A Bader charge is not an oxidation state: in a salt it's usually smaller, and in an alloy it also counts how the atoms share the space.", "Our own script averages the atoms' charges, and gives any maximum of the density on a bond between two like atoms of a non-metal or metalloid to those atoms.", "Electrons between the atoms, as in an electride, count as an atom's unless the density has a maximum there.", "The values leave out spin–orbit coupling."], "caution": "The crystal's structure or ground state is in some doubt; see the notes after the results.", "values": {"mean_charges_e": {"La": 1.27, "Ni": -2.22, "Be": 0.51, "I": -0.83}, "mean_basin_volumes_Å3": {"La": 25.5, "Ni": 25.4, "Be": 9.5, "I": 41.4}}, "structure": {"cell": {"a": 4.087, "c": 8.792}, "sites": [["La", "2g", 0, 0, 0.2068], ["Ni", "1c", "1/3", "2/3", 0], ["Be", "1e", "2/3", "1/3", 0], ["I", "1d", "1/3", "2/3", 0.5]], "relaxed_in": "r²SCAN+rVV10", "starting_structure": "a calculated one, made by putting other elements into a structure from the Materials Project or the Crystallography Open Database and relaxing it with the learned potential PET-OMat"}, "ground_state": {"method": "r²SCAN+rVV10", "program": "our DFT code", "energy_above_hull_meV_per_atom": 0, "magnetic_order": "ferromagnetic", "kind_of_order_is_decided_in_this_method": false}, "notes_on_the_results": {"notes": ["The remaining notes are on the crystal's structure and ground state.", "The magnetic order is undecided, since a rougher run with opposed spins, which are slight within the atomic spheres, ended near or below parallel spins and wasn't followed up. DFT often gives a metal weak moments that the real one lacks, so this one's may not be real."]}, "run_times": {"this_property": ["Our DFT code, r²SCAN+rVV10 single point with Bader charges (5 atoms, 864 k-points, spin-polarised): 71 s on 4 vCPUs (AMD EPYC)."]}}